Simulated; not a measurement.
{"title": "On amorphous ZrF₄, one Zr atom takes 3 Br in exchange for the surface's halide", "sort": "ligand exchange", "process": "A model of a step in thermal atomic layer etching. Materials and reagents are varied systematically, so this pair needn't be a known or workable etch.", "surface": "amorphous ZrF₄. The reacting atom is one of the top Zr atoms, chosen for its low coordination. It starts with 6 F as neighbours, of which 1 F is terminal.", "notation": "Each energy is that of its equation's right side less the left, so it's negative where energy is released. What isn't in square brackets is a gas.", "series": [{"series": "On fluorides and fluorinated surfaces, a metal atom takes 3 Br in exchange for the surface's halide", "what_changes": "the surface", "here": "amorphous ZrF₄"}, {"series": "On surfaces of ZrF₄, a metal atom takes 3 Br in exchange for the surface's halide", "what_changes": "the face or the site", "here": "amorphous ZrF₄"}, {"series": "On amorphous ZrF₄, one Zr atom takes 3 of an anionic ligand in exchange for the surface's halide", "what_changes": "the ligand", "here": "Br"}, {"series": "On amorphous ZrF₄, one Zr atom takes one Br after another", "what_changes": "their number", "here": 3}], "method": {"slab": "The slab is the lowest of 16 melts that were quenched within about 25 ps by the learned potential PET-MAD with D3(BJ). Both its sides were relaxed in r²SCAN+rVV10 before its lowest atoms were held. For this record DFT relaxed all but the 29 held atoms of the slab's 105 (Zr₂₁F₈₄), in a periodic cell of 11.80 by 11.80 Å at 90° (1.39 nm²) that is 32.5 Å high.", "dft": "Plane-wave PAW DFT in our DFT code, with a cutoff of 570 eV (around which the plane waves fade out), the Γ point alone, Gaussian smearing of 0.02 eV and a dipole correction. Each gas is one molecule in a box, at the same cutoff. Structures were converged on r²SCAN+rVV10's own forces, to 0.03 eV/Å unless a doubt says otherwise, by our optimiser, in which a learned potential only chooses the next point. Each energy is then a single point with a search for lower electronic states, magnetic ones included. The values in HSE06-D3(BJ), rev-vdW-DF2, RPBE and ωB97M-V are such single points on r²SCAN+rVV10's structures, and not those methods' own minima or saddles. RPBE has no dispersion term, so can put a state that dispersion binds, as it does a large adsorbed molecule, far too high.", "search": "Each changed surface was searched with the potential PET-MAD-S 1.6, learned from r²SCAN without spin, with D3(BJ) added, in 432 to 480 relaxations from random starts, short hot dynamics, ligands placed anew and hops of anions. Only forms in which every ligand is whole and bonded to the reacting atom, and no other metal atom has moved by over 1.6 Å, were counted. Those counts include a deeper search, from new starts and with more moves of anions, for the surface with 2 Br on its Zr atom and 2 F fewer, the surface with 3 Br on its Zr atom and 3 F fewer and the surface without its Zr atom and 4 F. More starts were then made from these states' forms and their relatives' (with other ligands, or more or fewer, on this slab or a like one), and most were first relaxed and ranked with a second learned potential. Such a start led DFT to the given form of [the surface with 3 Br on its Zr atom and 3 F fewer]. This record's counts and times leave out that ranking, and the starts that weren't kept. Molecules' shapes and spins were searched with the learned potential OrbMol-v2. DFT relaxed the lowest one or few of each, and its own lowest is given. A lower form may exist."}, "known_errors": ["This sort missed our check against the temperatures at which chlorosilanes and TiCl₄ begin to etch fluoride powders, which tests only an order. Over 17 cases, the energy of an atom's whole removal from one flat face in r²SCAN+rVV10 put 28 of 38 like pairs (74%) in the measured order, where the mark was 75% and chance gives 50%. Those cases rest on seven slabs, and no other ligand or sort of surface was tested.", "Those repeats were made without any deeper search. On halides, slabs with 1.5 to 2.1 times the atoms changed 12 cases' energies by 0.076 eV on average (2.1% of their mean size), and by at most 0.22. VASP, on the same structures and where it found the same total moments, changed 26 cases' energies by 0.035 eV on average (1.3% of their mean size), and by at most 0.18. A finer k-mesh changed 24 cases' energies by 0.007 eV on average (0.2% of their mean size), and by at most 0.08.", "With two or more ligands on the atom, one search alone can miss a far lower form. ", "Molecules and crystals passed our check of the changes between like cases, against measured or tabulated enthalpies, which include the vibrations that these energies lack. r²SCAN+rVV10's mean errors, with their shares of the enthalpies' mean size, were 0.17 eV (5%) for 19 sublimations of halides, 0.10 eV (9%) for 13 gaseous dimers and adducts, 0.31 eV (33%) for 9 gas reactions that each exchange two to four F for Cl (half of it from InF₃ alone) and 0.33 eV (35%) for 4 reactions that form gaseous acetylacetonates. In the first two groups its values mostly lie above the enthalpies. On r²SCAN+rVV10's structures the four shares were 4, 8, 50 and 52% in HSE06-D3(BJ); 11, 10, 39 and 46% in rev-vdW-DF2; 43, 42, 41 and 53% in RPBE; 4, 5, 35 and 24% in ωB97M-V.", "Energies are electronic ones, extrapolated to no smearing, with no zero-point, thermal or entropy terms and no spin–orbit coupling. They hold for this slab and coverage, and the slab's size wasn't varied for this case.", "These are differences between minima. No barrier was calculated, nor any decomposition of the ligands, and each gas is the one written molecule, though some would condense or form larger ones."], "doubts": ["An amorphous surface has many unlike sites, and this is one site of one small model."], "values": [{"quantity": "energy to take up the last ligand from its acid", "definition": "[the surface with 2 Br on its Zr atom and 2 F fewer] + HBr → [the surface with 3 Br on its Zr atom and 3 F fewer] + HF", "eV": {"r²SCAN+rVV10": 0.59, "HSE06-D3(BJ)": 0.42, "rev-vdW-DF2": 0.53, "RPBE": 0.47, "ωB97M-V": 0.66}, "agreement": "The 4 methods with dispersion agree on the sign, and span 0.24 eV, or 41% of r²SCAN+rVV10's value. RPBE, without dispersion, has the same sign as r²SCAN+rVV10."}, {"quantity": "energy for the atom to leave with its ligands", "definition": "[the surface with 3 Br on its Zr atom and 3 F fewer] → [the surface without its Zr atom and 4 F] + ZrFBr₃", "eV": {"r²SCAN+rVV10": 2.0, "HSE06-D3(BJ)": 2.06, "rev-vdW-DF2": 1.62, "ωB97M-V": 1.99}}, {"quantity": "energy for the atom to leave as its plain halide", "definition": "[the starting surface] → [the surface without its Zr atom and 4 F] + ZrF₄", "eV": {"r²SCAN+rVV10": 2.97, "HSE06-D3(BJ)": 2.73, "rev-vdW-DF2": 2.39, "ωB97M-V": 2.97}}, {"quantity": "energy of the whole removal from this site", "definition": "[the starting surface] + 3 HBr → [the surface without its Zr atom and 4 F] + ZrFBr₃ + 3 HF", "eV": {"r²SCAN+rVV10": 3.5, "HSE06-D3(BJ)": 3.07, "rev-vdW-DF2": 3.05, "ωB97M-V": 3.62}}, {"quantity": "energy to take up the last ligand from another reagent", "definition": "[the surface with 2 Br on its Zr atom and 2 F fewer] + SiBr₄ → [the surface with 3 Br on its Zr atom and 3 F fewer] + SiFBr₃", "eV": {"r²SCAN+rVV10": 0.04, "HSE06-D3(BJ)": 0.02, "rev-vdW-DF2": 0.05, "RPBE": 0.01, "ωB97M-V": 0.12}, "agreement": "The 4 methods with dispersion agree on the sign, and span 0.10 eV."}, {"quantity": "energy of the whole removal from this site by that reagent", "definition": "[the starting surface] + 3 SiBr₄ → [the surface without its Zr atom and 4 F] + ZrFBr₃ + 3 SiFBr₃", "eV": {"r²SCAN+rVV10": 1.86, "HSE06-D3(BJ)": 1.85, "rev-vdW-DF2": 1.61, "ωB97M-V": 2.01}}], "notes": ["In the search for the surface with 3 Br on its Zr atom and 3 F fewer, the learned potential met a form 0.33 eV below the given one, in which a ligand was no longer bonded to the reacting atom, and which DFT didn't calculate. That form was passed over, so the state may be metastable.", "With 3 Br, the Zr atom has moved 2.6 Å from its site."], "states": {"about": "All of these are r²SCAN+rVV10's, unless a key names another method. An atom's number is its place in the cell, and a bonded neighbour is any atom within about 1.3 times the sum of the covalent radii. A slab's gap and edges are those of the whole thin slab at its k-points, surface states and underside included, so they aren't the material's own. Where a molecule has no bound empty level, its LUMO is a state of its box. The dipole is the whole cell's, and is positive where its positive end is on top. Numbers differ from state to state. Positions are those of the reacting atom, its ligands and their bonded neighbours, or of the atoms around a vacancy, with the vacuum along +z.", "each": [{"state": "the starting surface", "formula": "Zr₂₁F₈₄", "bonds_that_tie_it_to_the_surface_Å": {"Zr91": [2.02, 2.03, 2.05, 2.12]}, "bader_charges_e": {"Zr91": 2.89}, "gap_eV": {"r²SCAN+rVV10": 5.57, "HSE06-D3(BJ)": 7.06}, "band_edges_from_the_vacuum_eV": {"r²SCAN+rVV10": {"highest_filled": -10.66, "lowest_empty": -5.09}, "HSE06-D3(BJ)": {"highest_filled": -11.84, "lowest_empty": -4.78}}, "dipole_e_Å": -0.31, "positions_Å": "F26 0.28 5.49 17.56; F31 -1.58 5.10 15.17; F35 2.39 5.20 15.39; F56 0.40 7.38 15.39; F61 0.55 3.36 15.47; F71 0.56 5.50 13.59; Zr91 0.37 5.36 15.69"}, {"state": "the surface with 2 Br on its Zr atom and 2 F fewer", "formula": "Zr₂₁Br₂F₈₂", "other_starts_relaxed_by_dft_lie_higher_by_eV": [0.06, 0.08, 0.1], "bonded_neighbours_Å": {"Zr89": "F30 2.05, F34 2.06, F69 2.12, F55 2.25, F26 2.27, Br105 2.51, Br104 2.65"}, "bonds_that_tie_it_to_the_surface_Å": {"Zr89": [2.05, 2.06, 2.12, 2.25, 2.27]}, "ligands'_bonds_to_metal_atoms_Å": ["Br: Br104–Zr89 2.65, Br104–Zr103 2.85", "Br: Br105–Zr89 2.51"], "rise_from_its_starting_place_Å": -0.08, "bader_charges_e": {"Zr89": 2.66, "Br104": -0.54, "Br105": -0.52, "sum over the ligands": -1.05}, "gap_eV": {"r²SCAN+rVV10": 2.69, "HSE06-D3(BJ)": 3.56}, "dipole_e_Å": -0.39}, {"state": "the surface with 3 Br on its Zr atom and 3 F fewer", "formula": "Zr₂₁Br₃F₈₁", "other_starts_relaxed_by_dft_lie_higher_by_eV": [0.25, 0.27, 0.28, 0.29], "bonds_that_tie_it_to_the_surface_Å": {"Zr88": [2.11, 2.21]}, "ligands'_bonds_to_metal_atoms_Å": ["Br: Br103–Zr88 2.78, Br103–Zr92 2.68", "Br: Br104–Zr88 2.47", "Br: Br105–Zr88 2.47"], "rise_from_its_starting_place_Å": 0.73, "bader_charges_e": {"Zr88": 2.5, "Br103": -0.57, "Br104": -0.5, "Br105": -0.52, "sum over the ligands": -1.59}, "gap_eV": {"r²SCAN+rVV10": 3.44, "HSE06-D3(BJ)": 4.28}, "band_edges_from_the_vacuum_eV": {"r²SCAN+rVV10": {"highest_filled": -8.17, "lowest_empty": -4.73}, "HSE06-D3(BJ)": {"highest_filled": -8.67, "lowest_empty": -4.39}}, "dipole_e_Å": -0.1, "positions_Å": "F34 2.91 5.41 14.71; F41 3.96 7.74 15.19; F55 1.13 7.58 15.33; Zr88 2.54 6.59 16.42; Zr92 4.68 4.33 14.38; Br103 4.88 5.16 16.91; Br104 0.99 4.94 17.40; Br105 2.94 8.21 18.25"}, {"state": "HBr", "formula": "HBr", "bonded_neighbours_Å": {"H1": "Br2 1.42"}, "bader_charges_e": {"H1": 0.13, "Br2": -0.13}}, {"state": "HF", "formula": "HF", "bonded_neighbours_Å": {"H1": "F2 0.92"}, "bader_charges_e": {"H1": 0.72, "F2": -0.72}}, {"state": "the surface without its Zr atom and 4 F", "formula": "Zr₂₀F₈₀", "other_starts_relaxed_by_dft_lie_higher_by_eV": [0.04, 0.15, 0.18, 0.2], "bonded_neighbours_Å": {"F26": "Zr81 1.88", "F67": "Zr86 2.07, Zr82 2.27", "Zr81": "F26 1.88, F5 2.03, F22 2.06, F23 2.13, F55 2.13, F24 2.14, F15 2.39", "Zr82": "8 F at 1.87 to 2.27", "Zr86": "8 F at 2.04 to 2.71", "F34": "Zr90 1.88", "Zr100": "F20 1.88, F30 1.91, F47 2.07, F39 2.08, F45 2.10, F68 2.21", "Zr91": "F40 1.86, F33 2.06, F15 2.08, F19 2.12, F18 2.14, F1 2.26, F58 2.27"}, "gap_eV": {"r²SCAN+rVV10": 5.75, "HSE06-D3(BJ)": 7.24}, "dipole_e_Å": -0.05, "positions_Å": "F26 10.08 4.78 15.34; F34 16.35 15.96 15.55; F67 12.20 6.80 13.77; Zr81 9.21 3.91 13.92; Zr82 11.97 9.03 14.14; Zr86 11.76 6.28 11.81; Zr91 7.92 8.02 14.15; Zr100 13.15 12.91 14.83"}, {"state": "ZrFBr₃", "formula": "ZrBr₃F", "bonded_neighbours_Å": {"Zr1": "F2 1.88, Br5 2.48, Br3 2.48, Br4 2.48"}, "bader_charges_e": {"Zr1": 2.34, "F2": -0.66, "Br3": -0.56, "Br4": -0.56, "Br5": -0.56}, "homo_lumo_gap_eV": {"r²SCAN+rVV10": 4.68, "HSE06-D3(BJ)": 5.45}, "positions_Å": "Zr1 7.81 7.92 7.97; F2 7.53 6.28 8.84; Br3 7.82 9.73 9.67; Br4 5.98 8.29 6.34; Br5 9.99 7.84 6.80"}, {"state": "ZrF₄", "formula": "ZrF₄", "bonded_neighbours_Å": {"Zr1": "F5 1.90, F3 1.90, F2 1.90, F4 1.90"}, "bader_charges_e": {"Zr1": 2.75, "F5": -0.69}}, {"state": "SiBr₄", "formula": "SiBr₄", "bonded_neighbours_Å": {"Si1": "Br4 2.19, Br3 2.19, Br5 2.19, Br2 2.19"}, "bader_charges_e": {"Si1": 2.72, "Br5": -0.68}}, {"state": "SiFBr₃", "formula": "SiBr₃F", "bonded_neighbours_Å": {"Si1": "F2 1.58, Br3 2.18, Br4 2.18, Br5 2.18"}, "bader_charges_e": {"Si1": 2.94, "F2": -0.86, "Br5": -0.69}}]}, "run_times": ["r²SCAN+rVV10 relaxation in our DFT code, with the learned potential PET-MAD choosing the steps, 20 runs (100 to 105 atoms): 66 to 453 s each on 16 vCPUs (AMD EPYC, AMD EPYC 9755, Intel Xeon).", "r²SCAN+rVV10 single point in our DFT code, with a search for lower electronic states, 20 runs (100 to 105 atoms): 81 to 688 s each on 16 vCPUs (AMD EPYC, AMD EPYC 9755, Intel Xeon, Intel Xeon 6975P-C).", "search for low forms with the learned potential PET-MAD and D3(BJ), 10 runs (100 to 105 atoms): 854 to 4,433 s each on 16 vCPUs (AMD EPYC, Intel Xeon).", "rev-vdW-DF2 single point in our DFT code, with a search for lower electronic states, 5 runs (100 to 105 atoms): 60 to 153 s each on 16 vCPUs (AMD EPYC, AMD EPYC 9755, Intel Xeon).", "RPBE single point in our DFT code, with a search for lower electronic states, 5 runs (100 to 105 atoms): 38 to 93 s each on 16 vCPUs (AMD EPYC, AMD EPYC 9755, Intel Xeon, Intel Xeon 6975P-C).", "HSE06-D3(BJ) single point in our DFT code, with a search for lower electronic states, 5 runs (100 to 105 atoms): 17 to 18 s each on one H100.", "ωB97M-V single point in our DFT code, with a search for lower electronic states, 5 runs (100 to 105 atoms): 40 to 83 s each on one H100.", "search for a molecule's low forms with the learned potential OrbMol-v2, 6 runs (2 to 5 atoms): 9 to 16 s each on 8 vCPUs (AMD EPYC, Intel Xeon).", "r²SCAN+rVV10 relaxation of a molecule in our DFT code, with the learned potential OrbMol-v2 choosing the steps, 6 runs (2 to 5 atoms): 12 to 43 s each on 16 vCPUs (AMD EPYC, Intel Xeon).", "r²SCAN+rVV10 single point of a molecule in our DFT code, with a search for lower electronic states, 6 runs (2 to 5 atoms): 32 to 74 s each on 8 vCPUs (AMD EPYC, Intel Xeon).", "rev-vdW-DF2 single point of a molecule in our DFT code, with a search for lower electronic states, 6 runs (2 to 5 atoms): 18 to 37 s each on 8 vCPUs (AMD EPYC, Intel Xeon).", "RPBE single point of a molecule in our DFT code, with a search for lower electronic states, 6 runs (2 to 5 atoms): 9 to 19 s each on 8 vCPUs (AMD EPYC, Intel Xeon).", "HSE06-D3(BJ) single point of a molecule in our DFT code, with a search for lower electronic states, 2 runs (2 atoms): 19 to 21 s each on 8 vCPUs (AMD EPYC).", "ωB97M-V single point of a molecule in our DFT code, with a search for lower electronic states, 2 runs (2 atoms): 59 to 66 s each on 8 vCPUs (AMD EPYC).", "HSE06-D3(BJ) single point of a molecule in our DFT code, with a search for lower electronic states (5 atoms): 46 s on 16 vCPUs (Intel Xeon).", "ωB97M-V single point of a molecule in our DFT code, with a search for lower electronic states (5 atoms): 55 s on 16 vCPUs (AMD EPYC).", "HSE06-D3(BJ) single point of a molecule in our DFT code, with a search for lower electronic states, 3 runs (5 atoms): 11 to 12 s each on one H200.", "ωB97M-V single point of a molecule in our DFT code, with a search for lower electronic states, 2 runs (5 atoms): 14 to 17 s each on one H200.", "ωB97M-V single point of a molecule in our DFT code, with a search for lower electronic states (5 atoms): 17 s on one H100."]}